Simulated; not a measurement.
{"formula": "AuGaSn", "space_group": "Cmc2_1", "property": "relaxed structure and formation energy", "method": {"name": "r²SCAN", "program": "our DFT code", "known_error": "On alloys and other crystals with few anions or none in our tests, it missed measured formation enthalpies by 0.05 eV per atom and volumes by 1.5% on average. Its competing phases and elements may have used any of our builds. Put on one zero, their energies agreed within 0.13 meV per atom in nine of ten, but about one magnetic run in fifty ended in another state."}, "notes": ["A learned potential took the relaxation's first steps, and DFT finished it. No distortion of lower symmetry was looked for, except any that an order of spins or orbitals brings, so the crystal may be unstable against one.", "The values with spin–orbit coupling rest on a further run, with no atom moved. All the others leave it out. In our tests on six compounds, our DFT code and VASP differed by 0.01 eV per atom on average in the coupling's effect on the formation energy.", "The hull is built from a list of measured and predicted phases of these elements, in the same method. Most of those were relaxed by a learned potential and then loosely by DFT, which in a few left the potential's cell as it was.", "In our tests the cohesive energies of 22 transition metals missed by 0.4 eV per atom on average, and a compound carries its elements' errors in proportion.", "The states at the Fermi level are averaged over about 0.1 eV.", "The formation energy is relative to fcc Au, α-Ga and grey Sn.", "r²SCAN puts grey tin, the reference for Sn, about 0.1 eV per atom too far below white tin, the metal (against the real difference in Mehl et al., arXiv:2010.07168). So a metal's formation energy can be about 0.1 eV too high for each Sn atom, as our fit to measured intermetallics also finds, with a wide scatter. That changes its energy above the hull only where elemental Sn is a competing phase."], "structure": {"cell": {"a": 5.138, "b": 7.024, "c": 7.065}, "sites": [["Au", "4a", 0, 0.236, 0], ["Ga", "4a", 0, 0.1057, 0.3603], ["Sn", "4a", 0, 0.3945, 0.6322]], "relaxed_in": "r²SCAN", "before_relaxation": {"source": "a calculated one from the Alexandria database", "space_group": "Cmc2_1", "cell": {"a": 5.135, "b": 7.186, "c": 7.176}, "sites": [["Au", "4a", 0, 0.2351, 0], ["Ga", "4a", 0, 0.1061, 0.3647], ["Sn", "4a", 0, 0.3999, 0.6333]]}}, "values": {"formation_energy_eV_per_atom": -0.093, "energy_above_hull_meV_per_atom": 71, "cohesive_energy_eV_per_atom": 3.27, "band_gap_eV": 0.0, "states_at_fermi_level_per_eV_per_atom": 0.29, "unenhanced_sommerfeld_coefficient_mJ_per_K2_per_mol_of_atoms": 0.69, "density_g_per_cm3": 10.04, "volume_Å3_per_atom": 21.25, "magnetic_order": "none", "formation_energy_with_spin_orbit_eV_per_atom": -0.108, "band_gap_with_spin_orbit_eV": 0.0, "states_at_fermi_level_with_spin_orbit_per_eV_per_atom": 0.29, "dimensions_of_bonding": 3, "is_polar": true, "nearest_neighbours_Å": {"Au–Ga": 2.6, "Au–Sn": 2.76}, "neighbours": {"Au": "4 Ga (1 at 2.60, 1 at 2.71 and 2 at 2.97 Å) and 4 Sn (1 at 2.76, 1 at 2.83 and 2 at 2.88 Å)", "Ga": "4 Au (1 at 2.60, 1 at 2.71 and 2 at 2.97 Å) and 3 Sn (1 at 2.79 and 2 at 3.03 Å)", "Sn": "4 Au (1 at 2.76, 1 at 2.83 and 2 at 2.88 Å) and 3 Ga (1 at 2.79 and 2 at 3.03 Å)"}, "shortest_distances_of_other_pairs_Å": {"Sn–Sn": 3.83, "Ga–Ga": 3.83}, "lowest_mixture_of_other_formulas": [{"formula": "Au2Ga2Sn", "space_group": "P6_3/mmc", "share_of_atoms": 0.833, "formation_energy_eV_per_atom": -0.197, "structure_is_by_analogy": true}, {"formula": "Sn", "share_of_atoms": 0.167}], "energy_above_that_mixture_meV_per_atom": 71}, "notes_on_the_results": {"notes": ["Another structure of this formula, one from Alexandria in space group P4/nmm, lies 20 meV per atom below the crystal. That structure has a formation energy of −0.113 eV per atom and 22.1 Å³ per atom, and is listed with 6 atoms in its primitive cell. On its own mesh of k-points, that structure's gap is zero in r²SCAN.", "No lower state came from starting with parallel spins."]}, "run_times": {"relaxation_and_ground_state": ["The learned potential PET-MAD, first guess at the structure, which DFT may not use (6 atoms): 12 s on 4 vCPUs (Intel Xeon).", "Our DFT code, r²SCAN single point, 5 runs (6 atoms): from 15 s (256 k-points, light settings) to 38 s (768 k-points) on 4 vCPUs (Intel Xeon), summing to 2.0 min.", "Our DFT code, r²SCAN relaxation (6 atoms, 294 k-points, 8 steps): 49 s on 4 vCPUs (Intel Xeon).", "Our DFT code, r²SCAN relaxation (6 atoms, 768 k-points, 6 steps): 26 s on 16 vCPUs (Intel Xeon).", "Our DFT code, r²SCAN single point with band energies (6 atoms, 400 k-points, bands at 292 k-points): 28 s on 16 vCPUs (Intel Xeon).", "Our DFT code, r²SCAN single point with density of states (6 atoms, 144 k-points, 1,152-point k-mesh for the density of states): 33 s on 4 vCPUs (Intel Xeon).", "Our DFT code, r²SCAN+SOC single point with density of states (6 atoms, 144 k-points, 1,152-point k-mesh for the density of states): 32 s on 16 vCPUs (Intel Xeon).", "Together these used 37 vCPU-minutes."]}}